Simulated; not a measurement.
{"formula": "Eu2O2Br", "space_group": "C2/m", "property": "magnetic ordering temperature, exchange couplings and magnons", "method": {"name": "r²SCAN+U (U = 5.4 eV on Eu) linear response, with a classical Monte Carlo", "program": "The DFT code and UppASD 6.0.2", "known_error": "Our tests had too few crystals with such spins to give its error."}, "notes": ["These values belong to the calculated collinear order, which may well not be the real one, and another order would have others.", "The spins are turned slightly, with all the electrons free to relax, and the energy is mapped on E = −Σ J e·e over pairs of unit vectors, so a positive J favours parallel spins.", "The response is on a k-mesh of 144 points, with 112 empty bands and a smearing of 0.05 eV.", "The Curie–Weiss temperature is much rougher than an ordering temperature, and can have the wrong sign where couplings compete.", "An element's sites are numbered as they come in the structure.", "The remaining notes are on the crystal's structure and ground state.", "A real form can lie above another if it is made at high pressure or temperature. DFT can also misrank two forms, as r²SCAN puts rutile above anatase, and hcp Co above bcc.", "r²SCAN can make the volume of a compound of divalent Eu 5% too small. It also binds trivalent Eu too weakly, by about 0.6 eV for each Eu atom beyond its usual error, in our test against measurement.", "r²SCAN can choose the wrong magnetic order in a metal."], "caution": "Some of these results are doubtful; see the notes after them.", "structure": {"cell": {"a": 12.841, "b": 3.979, "c": 9.668, "beta": 122.85}, "sites": [["Eu", "4i", 0.0448, 0, 0.3029], ["Eu", "4i", 0.3404, 0, 0.9462], ["O", "4i", 0.1473, 0, 0.9253], ["O", "4i", 0.45, 0, 0.8154], ["Br", "4i", 0.3297, 0, 0.3767]], "relaxed_in": "r²SCAN", "starting_structure": "a calculated one from the Materials Project"}, "values": {"curie_temperature_K": null}, "ground_state": {"method": "r²SCAN", "program": "dft", "energy_above_hull_meV_per_atom": 39, "magnetic_order": "ferromagnetic", "kind_of_order_is_decided_in_this_method": false}, "notes_on_the_results": {"notes": ["None of the figures below is given as a value, since its Eu has the moment of the trivalent ion, whose real orbital moment cancels its spin, so that the real crystal may lack the model's spins on Eu.", "In this calculation it is an insulator. That is judged on a k-mesh, between whose points so narrow a gap may close. Its spins are Eu1 6.92 and Eu2 6.06 μB, with what they induce around them.", "The chief couplings in meV, each with the first atom's number of such neighbours: Eu1–Eu2 +1.29 (2 at 3.59 Å), +2.41 (2 at 3.97 Å), +3.26 (1 at 4.16 Å); Eu2–Eu2 +0.19 (2 at 3.61 Å), +0.44 (1 at 3.64 Å), −0.19 (2 at 3.98 Å); Eu1–Eu1 +0.59 (2 at 3.98 Å), +0.45 (1 at 4.54 Å). They are chosen by strength, number and nearness, and the strongest left out is Eu1–Eu2 +0.22 (1 at 5.24 Å).", "All of one atom's couplings add up to: Eu1 +13.2, Eu2 +11.6 meV. The model fades them out between 7 and 14 Å, and each sum is of the faded ones, though the chief couplings are given whole.", "In the model this order is stable against every small turn, so no spiral, canting or other order lies lower.", "In a classical Monte Carlo (UppASD) it orders at 33 K, against 48 K in mean field. The Curie–Weiss temperature is +48 K.", "Magnons, by UppASD's linear spin-wave theory without anisotropy: their band is 7.0 meV wide, and the stiffness D of ħω = Dq² is 8.4 meV Å², the geometric mean of three principal values that run from 5.6 to 15. That is an exchange stiffness A of 0.42 pJ/m.", "In our tests this response put near neighbours' couplings up to about 4 meV too far in favour of the order that it started from. With couplings as weak as these, that can decide whether the order is stable, and raise its temperature and its magnons' energies and speeds.", "The remaining notes are on the crystal's structure and ground state.", "The crystal lies 39 meV per atom above another structure of this formula, one built by analogy with a form of Tm₂O₂Te, in space group P-3m1.", "Its Eu has a moment of about 6 μB, which marks it as trivalent, or nearly so. The real trivalent ion has no moment in its ground state, since its orbital moment, which is left out here, cancels its spin. r²SCAN also puts its one empty majority-spin 4f level at or just above the Fermi level, which closes any real gap or makes it far too narrow.", "The magnetic order is undecided, since the lowest states are too close to rank with confidence.", "r²SCAN puts europium's filled 4f states too high, which often closes a gap, and then makes its magnetic order unreliable. In that functional the crystal's electrons nearly fill whole bands, so the real one may well be a semiconductor."]}, "run_times": {"this_property": ["r²SCAN+U single point (10 atoms, 81 k-points, spin-polarised, light settings): 43 s on 4 vCPUs (AMD EPYC).", "r²SCAN+U single point with exchange couplings (10 atoms, 144 k-points, spin-polarised): 5.5 min on 16 vCPUs (AMD EPYC).", "UppASD, classical Heisenberg Monte Carlo temperature scan with the model's ground state and spin waves (4 spins and 438 couplings per cell, supercells of some thousands of spins): 23 s on 16 vCPUs (AMD EPYC).", "Together these used 98 vCPU-minutes."]}}